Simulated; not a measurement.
{"formula": "Tl3Y2SbSe6", "space_group": "C2/m", "property": "band gap", "method": {"name": "HSE06, without phonons or spin–orbit coupling, but for the values that name the coupling", "program": "dft", "known_error": "In our tests on 56 compounds of Tl, Pb or Bi, HSE06 without spin–orbit coupling missed the measured gap by 0.5 eV on average, and was usually too wide."}, "notes": ["The change that spin–orbit coupling makes to the gap is from HSE06 made self-consistent with it.", "In our tests on 16 gaps under 4 eV, HSE06 with the coupling was 0.2 eV narrower than measured on average, and it can be 1 eV narrower in an ionic crystal.", "Coordinates of k are in the reciprocal axes of the conventional cell."], "structure": {"cell": {"a": 7.192, "b": 12.465, "c": 7.997, "beta": 107.43}, "sites": [["Tl", "2a", 0, 0, 0], ["Tl", "4g", 0, 0.3321, 0], ["Y", "4h", 0, 0.1666, 0.5], ["Sb", "2d", 0, 0.5, 0.5], ["Se", "4i", 0.2354, 0, 0.7081], ["Se", "8j", 0.2358, 0.333, 0.7067]], "relaxed_in": "r²SCAN+rVV10", "starting_structure": "a calculated one from the Alexandria database"}, "values": {"band_gap_eV": 1.04, "gap_type": "indirect", "valence_top_at": "zone-boundary point k = (0, 0, 0.5)", "conduction_bottom_at": "zone-boundary point k = (0, 1, 0)", "least_direct_gap_eV": 1.67, "least_direct_gap_at": "zone-boundary point k = (0, 1, 0)", "band_gap_with_spin_orbit_eV": 0.88, "least_direct_gap_with_spin_orbit_eV": 1.53}, "ground_state": {"method": "r²SCAN+rVV10", "program": "dft", "energy_above_hull_meV_per_atom": 3, "band_gap_eV": 0.8, "band_gap_with_spin_orbit_eV": 0.65, "magnetic_order": "none"}, "run_times": {"this_property": ["HSE06 single point with band energies, 2 runs (12 atoms, bands at 1 k-point): 15 s (18 k-points) and 29 s (48 k-points) on 16 vCPUs (Intel Xeon).", "HSE06+SOC single point with band energies (12 atoms, 18 k-points, bands at 1 k-point): 72 s on 32 vCPUs (Intel Xeon).", "Together these used 50 vCPU-minutes."]}}